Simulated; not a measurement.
{"formula": "TaC", "space_group": "Fm-3m", "property": "the elastic constants, and the bulk, shear and Young's moduli", "method": {"name": "small strains, starting from the crystal as relaxed in BLYP", "program": "our DFT code", "run_in": "BLYP", "as_run": ["Our DFT code strained the relaxed crystal, in BLYP."], "in_general": "The cell is strained slightly along each independent direction, its atoms are relaxed, and the elastic constants are read from the stresses, in the ground state's own method and magnetic order. The moduli are Hill's means for a dense polycrystal at 0 K. They say how a perfect crystal gives at first, and nothing of when it yields or breaks. Our DFT code, VASP or ABINIT gives the forces and stresses, and our own scripts fit the constants to them. Outside our DFT code they also relax the atoms, and they correct VASP's stress for its cutoff."}, "notes": ["Our DFT code strained the relaxed crystal, in BLYP."], "values": {"bulk_modulus_in_GPa": 299, "shear_modulus_in_GPa": 200, "Young's_modulus_in_GPa": 490}, "structure": {"cell": {"a": 4.524}, "sites": [["Ta", "4a", 0, 0, 0], ["C", "4b", 0.5, 0.5, 0.5]], "relaxed_in": "BLYP", "starting_structure": "a measured one from the Crystallography Open Database"}, "notes_on_the_results": {"notes": ["Elastic constants in GPa (atoms relaxed under strains of about 2%): C₁₁ = 641, C₁₂ = 128, C₄₄ = 169.", "A polycrystal, by Hill's mean: bulk modulus 299 GPa, shear modulus 200 GPa, Young's modulus 490 GPa, Poisson's ratio 0.23."]}, "run_times": {"this_calculation": ["Our DFT code, BLYP relaxation in a fixed cell for the elastic constants, 2 runs (2 atoms, 26×26×26 k-mesh, 1 step): 3 to 5 s each on 16 vCPUs (AMD EPYC)."]}}